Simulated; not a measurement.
{"formula": "Sc5HfIr6", "space_group": "Immm", "property": "plasma frequency and Fermi velocity", "method": {"name": "r²SCAN", "program": "The DFT code and BoltzTraP2 26.3.1", "known_error": "In our tests on 28 metals, its plasma frequencies missed the measured ones by 13% in the median and were mostly too high, most of all in the magnets Fe and FeSn, at 1.7 and 2.6 times the measured."}, "notes": ["BoltzTraP2 interpolated the bands from 1178 irreducible k-points. The sums over the Fermi surface are at 300 K, without spin–orbit coupling. The plasma frequency is Drude's, unscreened. All electrons are taken to have one mean free path λ, which isn't calculated. Correlations that make electrons heavier are left out."], "values": {"plasma_frequency_eV": 5.09, "rms_fermi_velocity_1e5_m_per_s": 5.78, "resistivity_times_mean_free_path_1e-16_ohm_m2": 12.2, "lowest_plasma_frequency_eV": 2.92, "highest_plasma_frequency_eV": 5.92, "resistivity_times_mean_free_path_along_best_axis_1e-16_ohm_m2": 8.95, "resistivity_times_mean_free_path_along_worst_axis_1e-16_ohm_m2": 39.6}, "structure": {"cell": {"a": 4.6, "b": 6.34, "c": 13.802}, "sites": [["Sc", "2a", 0, 0, 0], ["Sc", "4i", 0, 0, 0.3315], ["Sc", "4j", 0.5, 0, 0.1669], ["Hf", "2d", 0.5, 0, 0.5], ["Ir", "4h", 0, 0.2471, 0.5], ["Ir", "8l", 0, 0.2513, 0.1651]], "relaxed_in": "r²SCAN", "starting_structure": "a calculated one from the Alexandria database"}, "ground_state": {"method": "r²SCAN", "program": "dft", "energy_above_hull_meV_per_atom": 7, "magnetic_order": "none"}, "notes_on_the_results": {"notes": ["The plasma frequency is 5.92 eV along a, 5.84 along c and 2.92 along b, with a root mean square of 5.09. On their own k-mesh, these sums have 0.50 states per eV and atom at the Fermi level.", "The resistivity times λ is 8.95 × 10⁻¹⁶ Ω m² along a, 9.22 along c and 39.6 along b, with a harmonic mean of 12.2.", "The remaining notes are on the crystal's structure and ground state.", "Another structure of this formula, one from Alexandria in space group Immm too, with much the same sites, lies 7 meV per atom below the crystal."]}, "run_times": {"this_property": ["r²SCAN single point with band energies, 8 runs (12 atoms, 240 k-points): from 12 s (bands at 77 k-points) to 34 s (bands at 320 k-points) on 16 vCPUs, summing to 3.2 min.", "BoltzTraP2, band interpolation and Boltzmann transport, 4 runs (12 atoms, 10 bands): from 8 s (192 irreducible k-points) to 17 s (1,178 irreducible k-points) on 4 vCPUs (AMD EPYC), summing to 44 s.", "Together these used 54 vCPU-minutes."]}}